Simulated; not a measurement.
{"material": "A free film of polar orthorhombic (Pca2₁) Hf0.5Zr0.5O2 with (011) faces, 8 layers of cations thick, at its crystal's own lattice, with 1 × (HCl taken up) on each face of the cell", "series": ["A free film of polar orthorhombic (Pca2₁) Hf0.5Zr0.5O2 with (011) faces, 8 layers of cations thick, at its crystal's own lattice, with both faces ended alike. What changes is the ending.", "A free film of a compound in the phase polar orthorhombic (Pca2₁) with (011) faces, 8 layers of cations thick, at its crystal's own lattice, with 1 × (HCl taken up) on each face of the cell. What changes is the compound.", "A free film of Hf0.5Zr0.5O2 with faces that come from the fluorite cube's {110}, 8 layers of cations thick, at its crystal's own lattice, with 1 × (HCl taken up) on each face of the cell. What changes is the phase and its face.", "A free film of polar orthorhombic (Pca2₁) Hf0.5Zr0.5O2 with (011) faces, 8 layers of cations thick, at its crystal's own lattice, with n × (HCl taken up) on each face of the cell. What changes is the number n."], "method": "Plane-wave PAW DFT in VASP 6.6.1, with static nuclei and a 600 eV cutoff, on a neutral periodic film of Zr8Hf8O32Cl2H2 with 14 Å of vacuum and a dipole correction. It was cut from the crystal's r²SCAN+rVV10 structure (indexed on a cell of 5.248, 5.039 and 5.061 Å at 90.0°, 90.2° and 90.0°), with a face of 5.248 × 7.142 Å at 89.9°. Hf and Zr fill alternate planes, which cross the film. Energies are on a 2×1 k-mesh that is shifted off Γ. Levels are on a 2×2 one with Γ, which can miss a band's edge, and so are HSE06's energies, as differences from r²SCAN+rVV10's. One-shot HSE06 is HSE06's energy and levels on r²SCAN+rVV10's orbitals, without self-consistency. There is no vibrational energy, substrate or electrode. The learned potential PET-MAD, with an electrostatic term of ours, relaxed 1248 arrangements of a face on 2 cuts of the crystal, with the inside held, and then 106 whole films. It also relaxed 3 starts made from the forms that like films take at another thickness or strain, in a smaller cell or in a like compound, or from its own with Hf and Zr exchanged. This film comes from such a start. With steps from PET-MAD, r²SCAN+rVV10 relaxed 7 structures, and this is the lowest that keeps the phase. The others ended -0.28, +0.37, -0.51, +0.58, +0.58 and +0.77 eV from it. No larger cell was searched, and no other phase unless this film or a like one fell into it. Every atom was free, with no symmetry. The other functionals' values are single points on that structure and on its crystal's. By our own marks, a film keeps its phase if at most a twentieth of its middle layers' bonds break, as few are new, and as vectors they lie within 0.35 Å of the crystal's on average. A bond that moves by over 1.2 Å counts as broken.", "known_errors": ["We have no measured energy for this sort of ending.", "The crystals' ionisation energies in HSE06, one-shot or self-consistent, against 9 from photoemission on oxides and GaN: 7% off on average (our mark is 10%), and 3 are too large in size; the changes between them are 71% off (mark 50%), and 24 of 27 go the right way. This missed our marks.", "A search with twice the effort, from another seed, found a lower form, by over 0.02 J/m², in 3 of 34 films with an ending or moved ions that keep their phase. The largest gain was 0.09 J/m², or 8% of their mean surface energy.", "The records give the forms so found, but a film with no such start may have missed as much.", "With hydrogen on the faces, the levels depend on which of several nearly tied arrangements is lowest. In 33 of our first 94 watered films with several forms, those within 0.1 eV of each other differed by over 0.5 eV in the vacuum's step, and by up to 1.9 eV, or 30% of an ionisation energy.", "In PBEsol, Quantum ESPRESSO's energies for each area differ from VASP's by 1.1% on average, in 82 of our bare films.", "On average over the 306 of our bare Hf0.5Zr0.5O2 films that had both, one-shot HSE06 differs from self-consistent HSE06 by 0.2% in the energy for each area, +0.05 eV (+0.6%) in the ionisation energy and +0.13 eV (+2.4%) in the gap."], "doubts": ["Some of these results are doubtful; see the notes after them."], "thickness_at_the_crystal's_density_nm": 1.43, "r²SCAN+rVV10_phase": "Of the 81 bonds that its middle has as cut, it has broken 0, and it has made 1 new. As vectors they lie 0.19 Å from the crystal's. The coordination there is 6.4. So it keeps its phase. It is only metastable, as another film that was found lies 0.51 eV a cell (32 meV per cation) lower in r²SCAN+rVV10, at the same lattice. Of the 81 bonds that that one's middle has as cut, it has broken 9, and it has made 7 new. As vectors they lie 0.60 Å from the crystal's. The coordination there is 6.3. So it has left its phase, as it was cut. Of the compound's crystals that we calculated, each turned and strained to fit, the nearest to its middle is tetragonal (P4₂/nmc), with the atoms a root-mean-square 0.21 Å off, and the next is polar orthorhombic (Pca2₁), at 0.43 Å. That is no close fit.", "energies": {"about": "The film's energy over that of its crystal and the gases, for the area of its two faces, so it's their mean. The cell takes up 2 HCl, as free molecules at 0 K.", "excess_energy_J_per_m2": {"r²SCAN+rVV10": 0.972, "r²SCAN": 0.784, "PBEsol": 0.726, "LDA": 0.826, "one-shot HSE06": 0.683, "spread_as_percent_of_the_main_value": 30}, "the_compound's_usual_phase": "monoclinic (P2₁/c)", "the_film's_energy_over_that_phase's_crystal_and_the_gases_meV_per_cation": {"r²SCAN+rVV10": 322.9, "r²SCAN": 283.8, "PBEsol": 267.6, "LDA": 284.7, "one-shot HSE06": 265.8}, "its_own_crystal's_part_of_that_meV_per_cation": {"r²SCAN+rVV10": 38.7, "r²SCAN": 54.6, "PBEsol": 55.2, "LDA": 43.3, "one-shot HSE06": 66.1}, "coverage": "2.67 × (HCl taken up) per nm²", "energy_of_the_change_from_the_bare_film_eV": {"for": "each (HCl taken up)", "r²SCAN+rVV10": -2.486, "r²SCAN": -2.324, "PBEsol": -2.166, "LDA": -2.462, "one-shot HSE06": -2.229, "methods_agree_on_the_sign": "yes"}}, "r²SCAN+rVV10_stress": {"about": "The film's stress beyond its crystal's, as the mean of its two faces. It's positive where a face would shrink, and x is along the cell's first axis.", "excess_stress_N_per_m": {"xx": -1.06, "yy": 0.14, "xy": -0.26}}, "r²SCAN+rVV10_polarisation": {"the_crystal's_bound_charge_by_formal_charges": "0.91 e on each face of the cell (39 μC/cm²), positive on the bottom", "cations'_mean_shift_against_the_anions_along_x_y_and_the_normal_A": {"in_the_crystal": [0.016, 0.204, -0.203], "in_the_film's_middle": [0.014, 0.189, -0.061]}, "about_that_shift": "The film's is the crystal's, plus the mean change in each middle cation's offset from the centre of the 8 anions that are its nearest in the unstrained crystal.", "that_shift_in_the_middle_along_the_crystal's_as_percent_of_it": 61}, "levels_eV": {"the_top's_vacuum_over_the_bottom's": {"r²SCAN+rVV10": 1.99, "r²SCAN": 1.99, "PBEsol": 1.81, "LDA": 1.82}, "about_the_edges": "Against the vacuum beside each face. The film's own edges are its last filled and first empty levels, wherever in the film they lie. The crystal's edges are those of the bulk, placed by the mean potential at the middle layers' cations, so they leave out surface states and confinement.", "the_film's_own_edges": {"r²SCAN+rVV10": {"top": {"ionisation_energy": 8.24, "electron_affinity": 5.36}, "bottom": {"ionisation_energy": 6.24, "electron_affinity": 3.36}, "gap": 2.88}, "one-shot HSE06": {"top": {"ionisation_energy": 8.92, "electron_affinity": 4.88}, "bottom": {"ionisation_energy": 6.93, "electron_affinity": 2.89}, "gap": 4.04}}, "the_crystal's_edges": {"r²SCAN+rVV10": {"top": {"ionisation_energy": 9.3, "electron_affinity": 4.72}, "bottom": {"ionisation_energy": 7.3, "electron_affinity": 2.72}, "gap": 4.58}, "one-shot HSE06": {"top": {"ionisation_energy": 10.05, "electron_affinity": 4.25}, "bottom": {"ionisation_energy": 8.05, "electron_affinity": 2.26}, "gap": 5.79}}, "change_in_the_crystal's_ionisation_energy_from_the_bare_film_as_the_faces'_mean": {"r²SCAN+rVV10": 2.05, "one-shot HSE06": 2.05, "methods_agree_on_the_sign": "yes"}}, "r²SCAN+rVV10_structure": {"about": "Coordinations are Hoppe's effective ones, with their weighted bond lengths. An anion's charge is Bader's, with its hydrogens'. A face's anions are those down to 1.2 Å under its outer layer of cations.", "space_group_within_0.05_A": "P1", "its_cut_leaves_two_like_faces": false, "the_crystal": {"coordination": 6.8, "bond_A": 2.139, "bader_charge_e": 2.67, "anions": ["4 O on 3 cations at 2.11 Å, -1.33 e", "4 O on 4 cations at 2.18 Å, -1.34 e"]}, "layers_of_cations_from_the_top": {"coordination": [5.8, 6.3, 6.6, 6.3, 6.5, 6.3, 6.9, 5.8], "bond_A": [2.141, 2.125, 2.127, 2.119, 2.128, 2.118, 2.147, 2.131], "bader_charge_e": [2.63, 2.66, 2.67, 2.67, 2.67, 2.66, 2.67, 2.6]}, "spacings_between_them_A": [1.574, 1.937, 1.679, 1.898, 1.715, 1.98, 1.458], "their_changes_from_the_crystal's_percent": [-11.4, 8.0, -5.5, 5.8, -3.5, 10.4, -17.9], "each_face's_anions_and_any_foreign_ones_inside": {"top": ["1 Cl on 1 cation at 2.39 Å, -0.64 e", "1 O on 2 cations at 2.01 Å, -1.26 e", "3 O on 3 cations at 2.09 Å, -1.29 e", "1 OH on 2 cations at 2.19 Å, -0.69 e"], "bottom": ["1 Cl on 1 cation at 2.41 Å, -0.68 e", "3 O on 3 cations at 2.10 Å, -1.30 e", "1 OH on 2 cations at 2.20 Å, -0.71 e"]}, "cell_A": [[5.248, 0.0, 0.0], [0.018, 7.142, 0.0], [0.0, 0.0, 31.1]], "fractional_positions": {"Cl": "0.5569 0.2488 0.7752; 0.9063 0.9057 0.2248", "H": "0.1434 0.9361 0.7223; 0.6425 0.6814 0.2708", "O": "0.3218 0.9528 0.7140; 0.2550 0.5014 0.7005; 0.8154 0.8924 0.6985; 0.7261 0.4649 0.6913; 0.1194 0.2186 0.6583; 0.6083 0.1526 0.6433; 0.2150 0.7493 0.6419; 0.7111 0.7079 0.6315; 0.3211 0.4680 0.5949; 0.8375 0.3977 0.5877; 0.2512 0.0052 0.5835; 0.7533 0.9686 0.5775; 0.1238 0.7250 0.5386; 0.6254 0.6574 0.5273; 0.2118 0.2500 0.5248; 0.7081 0.2168 0.5208; 0.3409 0.9663 0.4820; 0.8458 0.9145 0.4693; 0.2807 0.5028 0.4672; 0.7747 0.4688 0.4643; 0.1281 0.2233 0.4255; 0.6214 0.1531 0.4091; 0.2199 0.7523 0.4090; 0.7147 0.7180 0.4049; 0.8327 0.4136 0.3610; 0.3140 0.4677 0.3586; 0.2613 0.0115 0.3527; 0.7617 0.9629 0.3430; 0.1766 0.7346 0.3034; 0.6728 0.6249 0.2986; 0.7821 0.2378 0.2917; 0.2655 0.2414 0.2917", "Zr": "0.4484 0.2515 0.7007; 0.9393 0.9784 0.6416; 0.4463 0.7470 0.5826; 0.9605 0.4764 0.5286; 0.4667 0.2386 0.4680; 0.9579 0.9853 0.4079; 0.4621 0.7518 0.3526; 0.0289 0.4653 0.3073", "Hf": "0.5137 0.7164 0.6891; 0.0074 0.4911 0.6469; 0.5092 0.2278 0.5813; 0.0098 0.9996 0.5274; 0.5252 0.7302 0.4660; 0.0211 0.5003 0.4157; 0.5369 0.2287 0.3437; 0.0287 0.0128 0.2952"}}, "notes_on_the_results": {"doubts": ["By formal charges, the crystal's polarisation and any moved ions leave over 11 μC/cm² on each face. So its energy and stress include those of the field and the changed polarisation throughout it, and aren't its faces' own.", "Any faces with which it leaves its phase are passed over, so its faces needn't be those that it has at other thicknesses.", "The bare film that its change counts from is only metastable, 0.35 J/m² over one that has left the phase, in r²SCAN+rVV10.", "No barrier towards the lower film was calculated, so this one may only rest on a shoulder on the way there."]}, "run_times": ["a crystal's r²SCAN+rVV10 relaxation in VASP, with steps from PET-MAD, 5 runs (12 to 24 atoms): 246 to 776 s each on 16 vCPUs (AMD EPYC, Intel Xeon).", "a search of the faces with the learned potential PET-MAD, 6 runs (48 to 52 atoms): 352 to 866 s each on 16 vCPUs (AMD EPYC, Intel Xeon).", "a film's r²SCAN+rVV10 relaxation in VASP, with steps from PET-MAD, 13 runs (48 to 52 atoms): 423 to 2,193 s each on 16 vCPUs (AMD EPYC, Intel Xeon).", "relaxations with the learned potential PET-MAD, 4 runs (48 to 52 atoms): 41 to 83 s each on 8 vCPUs (AMD EPYC, Intel Xeon).", "a film's single points in VASP, in r²SCAN+rVV10, r²SCAN, PBEsol and the LDA, with Bader's charges by critic2, 2 runs (48 to 52 atoms): 595 to 985 s each on 16 vCPUs (Intel Xeon).", "a film's one-shot HSE06 single point in VASP, after one in r²SCAN+rVV10, 2 runs (48 to 52 atoms): 780 to 850 s each on 16 vCPUs (AMD EPYC).", "a crystal's single points in VASP, in r²SCAN+rVV10, r²SCAN, PBEsol and the LDA, with Bader's charges by critic2 (12 atoms): 135 s on 8 vCPUs (AMD EPYC).", "a crystal's one-shot HSE06 single point in VASP, after one in r²SCAN+rVV10, 3 runs (12 atoms): 174 to 210 s each on 8 vCPUs (AMD EPYC).", "a crystal's single points in VASP, in r²SCAN+rVV10, r²SCAN, PBEsol and the LDA, with Bader's charges by critic2, 2 runs (12 atoms): 169 to 322 s each on 16 vCPUs (AMD EPYC).", "a film's HSE06 single point in VASP, after one in r²SCAN+rVV10 (48 atoms): 4,811 s on 32 vCPUs (AMD EPYC).", "a crystal's HSE06 single point in VASP, after one in r²SCAN+rVV10 (12 atoms): 1,441 s on 32 vCPUs (AMD EPYC).", "a molecule's r²SCAN+rVV10 relaxation in VASP, and its single points in the other functionals (2 atoms): 239 s on 16 vCPUs (AMD EPYC)."]}